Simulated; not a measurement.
{"formula": "GdCu2In", "space_group": "Fm-3m", "property": "magnetic moments under pressure", "method": {"name": "r²SCAN, from cells of slightly less and more volume with the shape and atoms relaxed, at 0 K", "program": "dft", "known_error": "In our tests of r²SCAN on three strongly magnetic metals, the net moment's fall with pressure was within 12% of the measured one in two of them, but three times too small in YFe₂, and in 29 crystals whose d ln m/d ln V was 1 or more, another meta-GGA found no magnetic order in half, and typically differed by a factor of two in the rest."}, "notes": ["The remaining notes are on the crystal's structure and ground state.", "r²SCAN can choose the wrong magnetic order in a metal."], "values": {"log_moment_slope_with_log_volume": 0.03, "hydrostatic_bulk_modulus_GPa": 91.2}, "structure": {"cell": {"a": 6.635}, "sites": [["Gd", "4a", 0, 0, 0], ["Cu", "8c", 0.25, 0.25, 0.25], ["In", "4b", 0.5, 0.5, 0.5]], "relaxed_in": "r²SCAN", "starting_structure": "a measured one from the Crystallography Open Database"}, "ground_state": {"method": "r²SCAN", "program": "dft", "energy_above_hull_meV_per_atom": 41, "magnetic_order": "antiferromagnetic"}, "notes_on_the_results": {"notes": ["With 2% less and more volume (steps of 0.02 in ln V), and the shape and atoms relaxed, in the same magnetic order, the pressure changes by +1.91 and −1.74 GPa, which is a bulk modulus of 91.2 GPa.", "The integral of the spin density's size, which is 1.85 μB per atom, changes by −0.06% when squeezed and by +0.06% when stretched, so d ln m/d ln V is 0.03."]}, "run_times": {"this_property": ["r²SCAN relaxation in a fixed cell, 5 runs (16 atoms, 392 k-points, spin-polarised, 1 step): 27 to 37 s each on 16 vCPUs (AMD EPYC), summing to 2.5 min."]}}